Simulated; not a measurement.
{"material": "amorphous Mg₀.₈Sn₀.₂O₁.₂ on GaN", "family": "amorphous insulators on GaN and silicon carbide", "design": {"channel": "GaN", "host": "Mg", "guest": "Sn", "share": 0.2, "nitrogen": 0}, "what": "one cell of amorphous Mg₀.₈Sn₀.₂O₁.₂", "formula": "Mg44Sn11O66", "method": "Quenched from the melt with the learned potential PET-MAD, which also gave the vibrations, and relaxed with its cell in r²SCAN (our DFT code). The gap with vibrations is from one snapshot, so its difference from the gap at rest is noisy. A gap is at Γ. It passes over one filled level for every 20 anions, and up to as many empty ones that are spread over fewer than ten atoms. The optical permittivity is from r²SCAN in VASP.", "check_against_measurements": {"summary": "Barriers for holes were compared with 18 photoemission values from three groups, mostly of simple oxides on GaN. A change of insulator within one group's values was 0.63 eV off, against 1.03 eV for predicting no change, but among the metal oxides alone it was hardly better than predicting no change. Barriers for electrons failed the same check (1.6 eV off, no better than no change), and oxynitrides, the interface's own dipole and the other properties are unchecked.", "properties": {"barrier for holes": {"bar": "missed, with an error in a change of 0.63 eV, where 0.5 was allowed and predicting no change gives 1.03", "least_change_taken_as_resolved": "0.65 eV"}}, "failed": {"barrier for electrons": "an error in a change of 1.63 eV, against a bar of 0.50 and 1.60 for predicting no change"}}, "known_limit": "Against 12 measured cases on GaN and SiC, ten of this method's conduction edges were within about 0.8 eV, as often high as low. MgO's was about 3 eV too low, and that of an oxide of Al and Ti 1.5 eV too high. So a change in the barrier for electrons between insulators was no better than predicting none.", "caveats": ["By our own rule, a cell is partly crystallised if its cations' strongest Bragg peak is over half a perfect crystal's. Glassy ones have 0.15 to 0.4 of it, and some lie between.", "The hybrid's gaps of these glasses can miss those of real films by about 2 eV either way. Silica's is 9.9 eV against a measured 8.9 (Afanas'ev and Stesmans, 2000), and MgO's barriers on GaN are 2.3 eV for holes and 0.1 for electrons, against a measured 1.2 and 2.8 (Supardan and colleagues, 2019)."], "quench_ps": 14.7, "partly_crystallised": false, "density_g_cm3": 3.892, "optical_permittivity_zz": 3.137, "gap_ev": {"r2scan": 2.538, "hse06": 3.575, "dielectric_dependent_pbe0": 4.972, "dielectric_dependent_pbe0_with_vibrations": 4.754}, "cations": {"Mg": {"anions_around": 4.682, "median_bond_angstrom": 2.03}, "Sn": {"anions_around": 5.545, "median_bond_angstrom": 2.067}}, "largest_force_left_ev_angstrom": 0.028, "structure_from_learned_potential": {"lattice_angstrom": [[11.393, 0.0, 0.0], [0.0, 11.393, 0.0], [0.0, 0.0, 11.393]], "sites_fractional": [["O", 0.35, 0.6727, 0.7456], ["Mg", 0.4358, 0.6755, 0.8917], ["O", 0.7155, 0.5148, 0.5813], ["O", 0.8435, 0.7075, 0.9414], ["Mg", 0.082, 0.4452, 0.1207], ["O", 0.8939, 0.2621, 0.1992], ["Mg", 0.209, 0.1559, 0.0497], ["Sn", 0.5922, 0.4643, 0.9418], ["O", 0.5029, 0.0306, 0.4414], ["Mg", 0.3778, 0.5718, 0.1338], ["Sn", 0.7247, 0.6453, 0.4559], ["O", 0.2073, 0.4386, 0.5892], ["O", 0.8576, 0.7101, 0.1958], ["Sn", 0.402, 0.9067, 0.0296], ["O", 0.2964, 0.4733, 0.3658], ["O", 0.4354, 0.4016, 0.2], ["O", 0.43, 0.5141, 0.9671], ["O", 0.5335, 0.3442, 0.4483], ["Mg", 0.7884, 0.3755, 0.7166], ["Mg", 0.5304, 0.2342, 0.631], ["O", 0.0888, 0.7396, 0.1502], ["O", 0.0013, 0.1196, 0.5294], ["O", 0.8846, 0.516, 0.7901], ["O", 0.4263, 0.3602, 0.6775], ["O", 0.8465, 0.0293, 0.2807], ["Mg", 0.1403, 0.4831, 0.4365], ["Mg", 0.0114, 0.3942, 0.8287], ["Sn", 0.1659, 0.1809, 0.4997], ["Mg", 0.2758, 0.1075, 0.8048], ["Mg", 0.1342, 0.9125, 0.1831], ["Sn", 0.0064, 0.6816, 0.2952], ["Mg", 0.4553, 0.7263, 0.615], ["O", 0.1946, 0.3128, 0.125], ["Mg", 0.0293, 0.1375, 0.74], ["Mg", 0.9389, 0.9749, 0.4485], ["Sn", 0.1746, 0.861, 0.4375], ["O", 0.8292, 0.2868, 0.4238], ["Mg", 0.9519, 0.7741, 0.0526], ["O", 0.3131, 0.8014, 0.5362], ["Mg", 0.4981, 0.195, 0.3674], ["O", 0.1784, 0.4355, 0.8328], ["O", 0.6172, 0.6985, 0.101], ["O", 0.9628, 0.4136, 0.9995], ["Mg", 0.7475, 0.6168, 0.7289], ["O", 0.3519, 0.7372, 0.0386], ["Mg", 0.2771, 0.4044, 0.9733], ["O", 0.783, 0.9796, 0.5467], ["Mg", 0.5345, 0.7718, 0.2327], ["O", 0.2181, 0.5349, 0.074], ["Mg", 0.8321, 0.9972, 0.9324], ["Mg", 0.2201, 0.5552, 0.7151], ["Sn", 0.944, 0.0983, 0.1434], ["O", 0.3284, 0.244, 0.4454], ["O", 0.6213, 0.6417, 0.8572], ["O", 0.4536, 0.1095, 0.732], ["Mg", 0.5044, 0.2609, 0.1355], ["Mg", 0.7904, 0.869, 0.2326], ["O", 0.7157, 0.9168, 0.8294], ["O", 0.9521, 0.9848, 0.7967], ["O", 0.3193, 0.2396, 0.9152], ["O", 0.5802, 0.2942, 0.986], ["O", 0.1021, 0.6698, 0.691], ["O", 0.6368, 0.7402, 0.5696], ["Mg", 0.8256, 0.314, 0.0502], ["Mg", 0.5482, 0.9682, 0.7973], ["O", 0.6771, 0.5322, 0.3327], ["O", 0.0497, 0.8767, 0.5578], ["O", 0.0196, 0.8686, 0.3273], ["Mg", 0.7263, 0.5933, 0.1775], ["Sn", 0.677, 0.784, 0.9561], ["O", 0.5009, 0.0538, 0.9789], ["Mg", 0.8562, 0.5374, 0.9556], ["Mg", 0.3732, 0.0037, 0.3047], ["Mg", 0.9929, 0.7159, 0.5719], ["O", 0.2651, 0.8741, 0.2892], ["O", 0.2375, 0.9671, 0.0338], ["O", 0.0212, 0.501, 0.2823], ["O", 0.1158, 0.1211, 0.8987], ["Sn", 0.285, 0.3186, 0.2754], ["O", 0.5129, 0.8992, 0.6408], ["O", 0.2488, 0.0261, 0.4706], ["Mg", 0.6145, 0.0395, 0.1149], ["Mg", 0.2633, 0.3333, 0.7256], ["O", 0.7312, 0.9159, 0.072], ["Mg", 0.852, 0.1979, 0.5728], ["Mg", 0.3279, 0.6482, 0.4113], ["O", 0.1913, 0.1857, 0.6738], ["O", 0.8961, 0.6633, 0.4394], ["O", 0.377, 0.1669, 0.2295], ["Mg", 0.6972, 0.3741, 0.4771], ["O", 0.4381, 0.6459, 0.2806], ["O", 0.141, 0.6698, 0.4195], ["O", 0.6973, 0.259, 0.6179], ["O", 0.1167, 0.3051, 0.3808], ["O", 0.0799, 0.7692, 0.9154], ["O", 0.6172, 0.1719, 0.2324], ["O", 0.1081, 0.0883, 0.1868], ["O", 0.5058, 0.8373, 0.9032], ["Mg", 0.4802, 0.1994, 0.8867], ["Mg", 0.9575, 0.3449, 0.3304], ["Mg", 0.19, 0.6905, 0.0255], ["Mg", 0.3638, 0.4054, 0.5188], ["O", 0.486, 0.9297, 0.1839], ["O", 0.8614, 0.7366, 0.6826], ["O", 0.9753, 0.9451, 0.0425], ["O", 0.4521, 0.5714, 0.5243], ["O", 0.8287, 0.1439, 0.0162], ["O", 0.6434, 0.4334, 0.7819], ["O", 0.9273, 0.2737, 0.7253], ["Mg", 0.7701, 0.1861, 0.2997], ["Mg", 0.3827, 0.9951, 0.5835], ["O", 0.2366, 0.9396, 0.7787], ["Sn", 0.6265, 0.9119, 0.5033], ["Mg", 0.9729, 0.683, 0.8021], ["Mg", 0.5431, 0.4819, 0.647], ["Mg", 0.8354, 0.9004, 0.6997], ["Mg", 0.4986, 0.4929, 0.3436], ["Sn", 0.1, 0.945, 0.8976], ["Mg", 0.2242, 0.7899, 0.6967], ["O", 0.6685, 0.8148, 0.3519], ["O", 0.7322, 0.4716, 0.0524]]}, "structure_after_r2scan": {"lattice_angstrom": [[11.256, -0.139, -0.228], [-0.139, 11.407, 0.124], [-0.228, 0.124, 11.408]], "sites_fractional": [["O", 0.3605, 0.6599, 0.7419], ["Mg", 0.4424, 0.6655, 0.892], ["O", 0.702, 0.5193, 0.5877], ["O", 0.8471, 0.7064, 0.9416], ["Mg", 0.0767, 0.4426, 0.12], ["O", 0.8855, 0.2609, 0.199], ["Mg", 0.2269, 0.1485, 0.0755], ["Sn", 0.5971, 0.4584, 0.9428], ["O", 0.4997, 0.0268, 0.4266], ["Mg", 0.3808, 0.5598, 0.1231], ["Sn", 0.7145, 0.6497, 0.4559], ["O", 0.1968, 0.4424, 0.5798], ["O", 0.8545, 0.7147, 0.198], ["Sn", 0.3961, 0.9049, 0.9987], ["O", 0.2885, 0.4775, 0.3528], ["O", 0.4294, 0.3923, 0.1976], ["O", 0.4337, 0.5037, 0.9666], ["O", 0.5264, 0.3464, 0.443], ["Mg", 0.7795, 0.3717, 0.7209], ["Mg", 0.5262, 0.2532, 0.6287], ["O", 0.0911, 0.7348, 0.161], ["O", 0.9961, 0.1247, 0.5278], ["O", 0.8775, 0.5145, 0.7903], ["O", 0.4153, 0.3724, 0.6684], ["O", 0.8444, 0.0298, 0.2817], ["Mg", 0.1347, 0.4843, 0.4261], ["Mg", 0.0073, 0.3936, 0.8318], ["Sn", 0.161, 0.1809, 0.4966], ["Mg", 0.2955, 0.1147, 0.8186], ["Mg", 0.1376, 0.9067, 0.1999], ["Sn", 0.0009, 0.6832, 0.3038], ["Mg", 0.4507, 0.7365, 0.6112], ["O", 0.1838, 0.3089, 0.1228], ["Mg", 0.0364, 0.1429, 0.7485], ["Mg", 0.9372, 0.9794, 0.4458], ["Sn", 0.1731, 0.8628, 0.4558], ["O", 0.8182, 0.2901, 0.4204], ["Mg", 0.9527, 0.7757, 0.0594], ["O", 0.3063, 0.8336, 0.5751], ["Mg", 0.4925, 0.1959, 0.3584], ["O", 0.1799, 0.4214, 0.8253], ["O", 0.6151, 0.691, 0.0871], ["O", 0.9568, 0.4073, 0.9972], ["Mg", 0.7526, 0.6248, 0.7229], ["O", 0.3534, 0.7336, 0.0241], ["Mg", 0.2743, 0.3941, 0.9733], ["O", 0.7854, 0.9867, 0.5425], ["Mg", 0.5328, 0.7702, 0.2109], ["O", 0.2148, 0.5303, 0.0655], ["Mg", 0.8383, 0.9957, 0.9338], ["Mg", 0.2182, 0.5538, 0.7098], ["Sn", 0.9466, 0.1027, 0.1498], ["O", 0.3228, 0.2489, 0.4443], ["O", 0.6246, 0.6257, 0.8453], ["O", 0.4577, 0.1221, 0.7289], ["Mg", 0.4831, 0.2522, 0.1177], ["Mg", 0.7895, 0.8705, 0.2314], ["O", 0.7256, 0.9146, 0.824], ["O", 0.9652, 0.9884, 0.8045], ["O", 0.356, 0.2353, 0.9554], ["O", 0.6096, 0.2887, 0.0023], ["O", 0.1077, 0.6767, 0.7068], ["O", 0.6355, 0.7464, 0.5683], ["Mg", 0.805, 0.3068, 0.0483], ["Mg", 0.5565, 0.9725, 0.7917], ["O", 0.6749, 0.5333, 0.334], ["O", 0.0391, 0.8805, 0.5615], ["O", 0.0215, 0.8679, 0.3318], ["Mg", 0.7254, 0.5935, 0.1783], ["Sn", 0.6803, 0.7811, 0.9479], ["O", 0.5117, 0.0462, 0.9562], ["Mg", 0.8571, 0.536, 0.9556], ["Mg", 0.3803, 0.9908, 0.2854], ["Mg", 0.9945, 0.7152, 0.5793], ["O", 0.2768, 0.85, 0.3158], ["O", 0.241, 0.9619, 0.0626], ["O", 0.0136, 0.5044, 0.2808], ["O", 0.1388, 0.1252, 0.9064], ["Sn", 0.2762, 0.3162, 0.2749], ["O", 0.522, 0.9124, 0.6343], ["O", 0.2398, 0.0314, 0.4642], ["Mg", 0.6139, 0.0361, 0.1046], ["Mg", 0.2528, 0.3355, 0.7052], ["O", 0.7311, 0.9116, 0.0677], ["Mg", 0.8487, 0.2, 0.5711], ["Mg", 0.3213, 0.6567, 0.3762], ["O", 0.1967, 0.1771, 0.6751], ["O", 0.8906, 0.6613, 0.4455], ["O", 0.3604, 0.1604, 0.2245], ["Mg", 0.6918, 0.3795, 0.478], ["O", 0.4419, 0.6403, 0.2627], ["O", 0.14, 0.6701, 0.4301], ["O", 0.6959, 0.2594, 0.6144], ["O", 0.1085, 0.3052, 0.375], ["O", 0.0827, 0.7766, 0.9265], ["O", 0.6055, 0.1644, 0.2249], ["O", 0.1104, 0.0842, 0.2038], ["O", 0.5121, 0.8288, 0.8883], ["Mg", 0.5094, 0.2071, 0.8822], ["Mg", 0.9462, 0.3483, 0.329], ["Mg", 0.1897, 0.6909, 0.0365], ["Mg", 0.3586, 0.4185, 0.5096], ["O", 0.4814, 0.9253, 0.1617], ["O", 0.8671, 0.7432, 0.6854], ["O", 0.9792, 0.9469, 0.0514], ["O", 0.4436, 0.5862, 0.5143], ["O", 0.8347, 0.141, 0.0132], ["O", 0.6225, 0.3956, 0.7873], ["O", 0.927, 0.2733, 0.7269], ["Mg", 0.7613, 0.1832, 0.2975], ["Mg", 0.3861, 0.0019, 0.572], ["O", 0.2726, 0.9329, 0.834], ["Sn", 0.6275, 0.9161, 0.4966], ["Mg", 0.977, 0.6935, 0.8104], ["Mg", 0.5297, 0.5022, 0.662], ["Mg", 0.8478, 0.9074, 0.6962], ["Mg", 0.4964, 0.4906, 0.3356], ["Sn", 0.1085, 0.9522, 0.9206], ["Mg", 0.2401, 0.7914, 0.7299], ["O", 0.6657, 0.8153, 0.3476], ["O", 0.7367, 0.4773, 0.0567]]}, "run_times": ["r²SCAN and HSE06 on the channel's crystal in our DFT code (4 atoms): 11 s on 16 vCPUs (Intel Xeon).", "melt, quench and vibrations of the glass with PET-MAD, 6 runs (121 atoms): 2,521 to 2,920 s each on 4 vCPUs (AMD EPYC).", "r²SCAN relaxation of the glass in our DFT code, 6 runs (121 atoms): 97 to 384 s each on 16 vCPUs (AMD EPYC, Intel Xeon).", "levels of the glass in our DFT code, once with HSE06 and twice with dielectric-dependent PBE0, 6 runs (121 atoms): 263 to 393 s each on 16 vCPUs (AMD EPYC).", "melt and quench of the insulator on the channel with PET-MAD, 10 runs (309 atoms): 650 to 1,788 s each on 16 vCPUs (AMD EPYC, Intel Xeon).", "r²SCAN relaxation of the stack in our DFT code, 10 runs (399 atoms): 354 to 1,580 s each on 16 vCPUs (AMD EPYC, Intel Xeon)."]}